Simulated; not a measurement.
{"formula": "YVO4", "space_group": "I4_1/amd", "property": "point defect", "of": {"defect": "Gd on Y's site"}, "method": {"name": "r²SCAN supercell at one k-point, searched from several starting structures in PBEsol, corrected for its size, and set against HSE06's band edges, with the 4f electrons of Gd held in the core, as many as Gd³⁺ has", "program": "VASP 6.6.1, with our DFT code for the band edges and the permittivity, and pydefect 0.10.1 for the correction", "known_error": "This sort of defect wasn't checked systematically, but donors' levels deeper than 0.1 eV were 0.4 eV from measured ones on average, and anion vacancies' 0.6 eV; any level at which the 4f shell of Gd gains or loses an electron is missing, and so is any charge that needs one; formation energies were 0.5 eV off for Schottky and Frenkel pairs, nearly all in halides, and a like calculation of neutral oxygen vacancies was 0.8 eV off."}, "notes": ["Charges from +2 to −2 were calculated, in a supercell of 48 atoms whose images lie 9.5 Å apart. There, at one mean-value k-point, away from Γ, VASP relaxed 20 defect structures with PBEsol, and then, with r²SCAN, the best at each charge that the defect held. A relaxation stops, often at its first step in the second functional, once it is predicted to gain under 4 meV more in the first or 8 meV in the second, and that gain is counted. One that runs out of steps may have up to 50 meV left. The size correction (after Kumagai and Oba) uses a static permittivity of 9.3 to 14.9 by axis.", "The 4f electrons of Gd are held in the core, so any band edge, level or trapping that they would bring is left out.", "An electron that might trap itself beside it wasn't sought. This Gd has no valence electron left to give once the defect's charge is 0, so at +2 the further holes are on the host's atoms. Only the nearest neighbours are listed, so longer bonds may be left out.", "The remaining notes are on the crystal's structure and ground state.", "In our tests on thirteen oxides of pentavalent V, the gap in r²SCAN was from 13% narrower than the measured one to 30% wider, and more often wider."], "caution": "Some of these results are doubtful; see the notes after them.", "structure": {"origin_choice": 2, "cell": {"a": 7.129, "c": 6.284}, "sites": [["Y", "4a", 0, 0.75, 0.125], ["V", "4b", 0, 0.25, 0.375], ["O", "16h", 0, 0.066, 0.2014]], "relaxed_in": "r²SCAN", "starting_structure": "a measured one from the Crystallography Open Database"}, "values": {"stable_charges": null, "transition_levels": null}, "ground_state": {"method": "r²SCAN", "program": "our DFT code", "energy_above_hull_meV_per_atom": 0, "magnetic_order": "none"}, "notes_on_the_results": {"notes": ["The band edges are HSE06's, by our DFT code, 4.5 eV apart. Aligned by the mean electrostatic potential, HSE06's valence-band top lies 0.69 eV below r²SCAN's, and its conduction-band bottom 0.50 eV above r²SCAN's, whose gap is 3.30 eV with the supercell's settings. Unless it is said below, a deep level stays put while those edges move, so its depth changes by that edge's shift.", "The defect's levels aren't settled, since the search for a trapped hole found only one that has at most a quarter of its orbital on any one atom, and whose depth this method can't give.", "What follows is what came out all the same, and none of it is settled. As the Fermi level rises through the gap, the defect's charge goes from +2 to 0. (+2/0) isn't settled: at a charge of +1, its electron might trap itself in so polar a crystal, and no distortion that would trap it was calculated. Whatever that state's energy, the charges +2 and 0 cross 0.14 eV above the valence-band top and 4.35 eV below the conduction-band bottom. The charge of 0 may not be stable at all, since the state at a charge of +1 may lie lower.", "At a charge of 0, it has 8 O at 2.31 to 2.45 Å, where Y had 8 O at 2.30 to 2.43 Å. At a charge of +2, it has 8 O at 2.23 to 2.56 Å, where Y had 8 O at 2.30 to 2.43 Å, and 2 O atoms have moved 0.7 to 0.9 Å off their sites, and two O have formed a bond of 1.48 Å.", "Formation energy, not settled: −0.28 eV with the Fermi level in mid-gap (−0.56 eV at the valence-band top and −0.28 eV at the conduction-band bottom), under the conditions of growth that favour the defect most, with chemical potentials, counted from the elements at 0 K, of −7.77 eV for Gd and −8.03 eV for Y, in equilibrium with solid GdVO₄ from the Materials Project. Where the energy is below zero, the defect would form until it had moved the Fermi level.", "These further numbers aren't settled. At a charge of +1 the search for a trapped hole found one that is bound by 0.29 eV, but only 17% of it lies on its leading atom. The distortion that traps the hole costs 0.40 eV, so that its light would peak at 3.80 eV. With a calculated band mass of 1.2 free-electron masses, a hydrogen-like model would bind the electron at a charge of +1 by roughly 0.54 eV, though it doesn't hold for so tight an orbit.", "The remaining notes are on the crystal's structure and ground state.", "Only estimates put some other structures of this formula higher, so one may still be lower. They rest on stored DFT results in our DFT code's r²SCAN and our DFT code's r²SCAN+rVV10, shifted by a fit to the scale of our DFT code's r²SCAN. Only the shift depends on structures that a learned potential relaxed."]}, "run_times": {"this_property": ["Our DFT code, r²SCAN single point (12 atoms, 4×4×4 k-mesh): 3 s on 4 vCPUs (Intel Xeon 6975P-C).", "Our DFT code, HSE06 single point with band energies (12 atoms, 32 k-points, bands at 1 k-point): 10 s on 16 vCPUs (AMD EPYC 9R45).", "Our DFT code, r²SCAN single point with band energies (12 atoms, 5×5×5 k-mesh, bands at 4 k-points): 7 s on 4 vCPUs (Intel Xeon 6975P-C).", "Our DFT code, r²SCAN DFPT Γ-point phonons, permittivity and Born charges with their ground state (12 atoms, 4×4×4 k-mesh, further k-points of its own for the field's response): 44 s on 4 vCPUs (Intel Xeon).", "pydefect, finite-size charge corrections, 23 runs: 2 to 4 s each on 4 vCPUs (Intel Xeon), summing to 62 s.", "Its runs, timed or not, include those on the perfect crystal, and any on an element, but not those behind its hull of competing phases."]}}